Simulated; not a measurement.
{"formula": "Mg4NiBi2", "space_group": "I4/mcm", "property": "plasma frequency and Fermi velocity", "method": {"name": "r²SCAN", "program": "The DFT code and BoltzTraP2 26.3.1", "known_error": "In our tests on 28 metals, its plasma frequencies missed the measured ones by 13% in the median and were mostly too high, most of all in the magnets Fe and FeSn, at 1.7 and 2.6 times the measured."}, "notes": ["BoltzTraP2 interpolated the bands from 457 irreducible k-points. The sums over the Fermi surface are at 300 K, without spin–orbit coupling. The plasma frequency is Drude's, unscreened. All electrons are taken to have one mean free path λ, which isn't calculated. Correlations that make electrons heavier are left out."], "values": {"plasma_frequency_eV": 3.35, "rms_fermi_velocity_1e5_m_per_s": 4.58, "resistivity_times_mean_free_path_1e-16_ohm_m2": 23.2, "lowest_plasma_frequency_eV": 3.22, "highest_plasma_frequency_eV": 3.41, "resistivity_times_mean_free_path_along_best_axis_1e-16_ohm_m2": 22.5, "resistivity_times_mean_free_path_along_worst_axis_1e-16_ohm_m2": 24.7}, "structure": {"cell": {"a": 11.068, "c": 5.075}, "sites": [["Mg", "16k", 0.0846, 0.1928, 0], ["Ni", "4a", 0, 0, 0.25], ["Bi", "8h", 0.1317, 0.6317, 0]], "relaxed_in": "r²SCAN", "starting_structure": "a calculated one from the Alexandria database"}, "ground_state": {"method": "r²SCAN", "program": "dft", "energy_above_hull_meV_per_atom": 127, "magnetic_order": "none"}, "notes_on_the_results": {"notes": ["The plasma frequency is 3.41 eV in the ab plane and 3.22 along c, with a root mean square of 3.35. On their own k-mesh, these sums have 0.45 states per eV and atom at the Fermi level.", "The resistivity times λ is 22.5 × 10⁻¹⁶ Ω m² in the ab plane and 24.7 along c, with a harmonic mean of 23.2."]}, "run_times": {"this_property": ["r²SCAN single point with band energies, 7 runs (14 atoms, 160 k-points): from 12 s (bands at 78 k-points) to 24 s (bands at 210 k-points) on 16 vCPUs, summing to 2.3 min.", "BoltzTraP2, band interpolation and Boltzmann transport, 4 runs (14 atoms): from 2 s (5 bands, 42 irreducible k-points) to 5 s (6 bands, 457 irreducible k-points) on 4 vCPUs (AMD EPYC), summing to 16 s.", "Together these used 37 vCPU-minutes."]}}